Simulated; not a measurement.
{"guest": "C", "face": "Ir(100)", "about": "C in place of Ir, from the face inwards. That bears on whether it gathers at the face of a growing film of Ir, or is buried in it. The real clean face rebuilds into a denser layer, for which this cell has no room.", "method": "Plane-wave PAW DFT in VASP 6.6.1, with its usual datasets at 450 eV. rev-vdW-DF2 made the structures, from the proposals of the learned potential PET-MAD. RPBE, BEEF-vdW and r²SCAN+rVV10 are single points on those, with all lengths scaled to each one's own lattice. The face is an ideal one, in a small cell with no other defect, and energies are electronic unless they say otherwise. The slab is Ir48, 9.6 Å thick with its lowest 16 atoms held, in a cell of 0.60 nm² by 23.2 Å. Its k-mesh is 3×3 for structures and 5×5 for energies, which are extrapolated from a Gaussian smearing of 0.2 eV, and have a dipole correction. The slab's runs have no spin, and each state was tested for a magnet from one start in rev-vdW-DF2. Against rev-vdW-DF2's, lengths are +0.7% in RPBE, +0.6% in BEEF-vdW, -0.4% in r²SCAN+rVV10. The guest is counted from CH4 less 2 H2, in the gas, and the atom that it replaces from solid Ir.", "search": "One Ir atom was replaced in each of 3 of its planes. At each site, PET-MAD relaxed 32 starts up to 1.5 Å off the site, and DFT the lowest one or two that stayed within 2.4 Å of it and left the other atoms on theirs. Any structure in which whole planes of the film had slid was set aside, even if lower, since these values are for the unfaulted film. The guest may be lower between the atoms, on top of the face, or where a neighbour has filled the site, none of which is sought here, and nor is any barrier.", "known_errors": ["Our check against measurements, mostly quoted ones, had only lone atoms in pure metals, with no halogen and only two on a lattice site. It added the interstitials' zero-point energies. For the deepest H's energy against the enthalpy of solution in the bulk, in 14 cases (H), rev-vdW-DF2 was off by a mean 0.11 eV (24% of their mean size), and by 21% in the changes between them, which met our mark. The first figure is 42% in RPBE, 52% in BEEF-vdW and 23% in r²SCAN+rVV10. For the face's state against the deepest, beside the enthalpy of segregation, in 15 cases (C, S, Si and H), rev-vdW-DF2 was off by a mean 0.29 eV (23% of their mean size), and by 56% in the changes between them, which missed our mark. The first figure is 25% in RPBE, 25% in BEEF-vdW and 30% in r²SCAN+rVV10. Those on a lattice site were off by 0.70 eV (50%) and 0.75 eV (79%), against measurements that we had marked beforehand as weak.", "In random samples, the differences between a case's states and tops moved by a mean 0.01 eV (1% of their mean size) and at most 0.10 eV, in 174 cases, with two more k-points each way in rev-vdW-DF2. Lone atoms' formation energies then moved by a mean 0.01 eV (1% of their mean size) and at most 0.14 eV, in 171 cases. The Bader charges' grid wasn't tested.", "Our DFT code, a second code with its own datasets, differed on the energies between states and tops by a mean 0.02 eV (1% of their mean size) and at most 0.14 eV, in 122 cases, and in r²SCAN+rVV10 by a mean 0.02 eV (1% of their mean size) and at most 0.15 eV, in 122 cases. It didn't repeat the formation energies.", "On lattice sites, a larger slab moved those differences in rev-vdW-DF2 by a mean 0.11 eV (13% of their mean size) and at most 0.53 eV, in 18 cases, and the formation energies by a mean 0.09 eV (5% of their mean size) and at most 0.59 eV, in 20 cases.", "Between the atoms, a larger slab moved those differences in rev-vdW-DF2 by a mean 0.08 eV (4% of their mean size) and at most 0.37 eV, in 9 cases, and the formation energies by a mean 0.05 eV (4% of their mean size) and at most 0.20 eV, in 9 cases.", "With three times the starts, on the same potential, 1 of 119 states and 1 of 15 tops were new or over 0.05 eV lower."], "sites": [{"site_under_the_outermost_atoms_Å": 0.0, "the_guest_lies": "beside or over the vacancy, rather than in it", "formation_energy_eV": {"rev-vdW-DF2": 1.74, "RPBE": 1.89, "BEEF-vdW": 1.75, "r²SCAN+rVV10": 1.76, "range": "0.15 eV, 8% of their mean size", "signs": "agree"}, "energy_over_that_at_3.8_Å_eV": {"rev-vdW-DF2": -2.68, "RPBE": -2.54, "BEEF-vdW": -2.61, "r²SCAN+rVV10": -2.86, "range": "0.32 eV, 12% of their mean size", "signs": "agree"}, "in_rev-vdW-DF2": {"move_off_the_site_Å": 2.08, "height_over_the_clean_face's_outermost_atoms_Å": 0.35, "nearest_neighbours_Å": {"Ir": [1.98, 1.98, 2.0, 2.22]}, "bader_charge_e": -0.5, "largest_move_of_a_film_atom_Å": 0.2, "it_and_its_neighbours_Å": "C 0.00 0.00 0.35; Ir -1.95 -0.13 0.05; Ir 1.95 -0.13 0.05; Ir 0.00 1.98 0.11; Ir 0.00 -0.14 -1.86"}}, {"site_under_the_outermost_atoms_Å": 1.8, "the_guest_lies": "beside or over the vacancy, rather than in it", "formation_energy_eV": {"rev-vdW-DF2": 2.02, "RPBE": 2.03, "BEEF-vdW": 2.01, "r²SCAN+rVV10": 1.94, "range": "0.09 eV, 4% of their mean size", "signs": "agree"}, "energy_over_that_at_3.8_Å_eV": {"rev-vdW-DF2": -2.4, "RPBE": -2.4, "BEEF-vdW": -2.34, "r²SCAN+rVV10": -2.68, "range": "0.34 eV, 14% of their mean size", "signs": "agree"}, "in_rev-vdW-DF2": {"move_off_the_site_Å": 2.19, "height_over_the_clean_face's_outermost_atoms_Å": 0.36, "nearest_neighbours_Å": {"Ir": [1.99, 1.99, 1.99, 2.0]}, "bader_charge_e": -0.53, "largest_move_of_a_film_atom_Å": 0.04, "it_and_its_neighbours_Å": "C 0.00 0.00 0.36; Ir 0.00 1.96 0.01; Ir 1.96 0.00 0.01; Ir 0.00 -1.96 0.01; Ir -1.96 0.00 0.01"}}, {"site_under_the_outermost_atoms_Å": 3.8, "the_guest_lies": "beside or over the vacancy, rather than in it", "formation_energy_eV": {"rev-vdW-DF2": 4.42, "RPBE": 4.44, "BEEF-vdW": 4.35, "r²SCAN+rVV10": 4.61, "range": "0.26 eV, 6% of their mean size", "signs": "agree"}, "in_rev-vdW-DF2": {"move_off_the_site_Å": 1.89, "height_over_the_clean_face's_outermost_atoms_Å": -3.73, "nearest_neighbours_Å": {"Ir": [2.02, 2.02, 2.02, 2.03, 2.06]}, "bader_charge_e": -0.51, "largest_move_of_a_film_atom_Å": 0.12, "it_and_its_neighbours_Å": "C 0.00 0.00 -3.73; Ir -0.01 -2.01 -3.76; Ir -0.01 2.01 -3.76; Ir 0.01 0.00 -1.72; Ir 0.00 0.00 -5.76; Ir -2.06 0.00 -3.76"}}], "run_times": ["rev-vdW-DF2 single points on a crystal at several volumes in VASP (1 atoms): 359 s on 16 vCPUs (AMD EPYC).", "RPBE single points on a crystal at several volumes in VASP (1 atoms): 35 s on 16 vCPUs (AMD EPYC).", "BEEF-vdW single points on a crystal at several volumes in VASP (1 atoms): 226 s on 16 vCPUs (Intel Xeon).", "r²SCAN+rVV10 single points on a crystal at several volumes in VASP (1 atoms): 80 s on 16 vCPUs (AMD EPYC).", "a search with the learned potential PET-MAD, 4 runs (48 atoms): 39 to 50 s each on 16 vCPUs (AMD EPYC, Intel Xeon).", "rev-vdW-DF2 relaxation of a slab in VASP, with the learned potential PET-MAD choosing the steps, 5 runs (48 atoms): 416 to 837 s each on 16 vCPUs (AMD EPYC, Intel Xeon).", "rev-vdW-DF2 single point on a slab in VASP, with Bader's charges by critic2, 4 runs (48 atoms): 312 to 512 s each on 16 vCPUs (AMD EPYC, Intel Xeon).", "RPBE, BEEF-vdW and r²SCAN+rVV10 single points on a slab in VASP, 4 runs (48 atoms): 1,930 to 3,221 s each on 16 vCPUs (AMD EPYC, Intel Xeon).", "rev-vdW-DF2 test for spin in VASP, 4 runs (48 atoms): 833 to 1,179 s each on 16 vCPUs (AMD EPYC, Intel Xeon).", "rev-vdW-DF2 relaxation of a molecule, and its single points in four functionals, in VASP, 2 runs (2 to 5 atoms): 132 to 153 s each on 16 vCPUs (AMD EPYC)."]}